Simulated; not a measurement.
{"property": "binding energies and charge levels of a defect pair", "host": "zinc-blende GaAs", "formula": "GaAs", "space_group": "F-43m", "defect": "S on a site of As next to Zn on a site of Ga", "symbol": "S_As–Zn_Ga", "method": "The defects' values and the gaps are calculated by DFT, and not measured. The main ones are the hybrid HSE06's, with r²SCAN's beside them where those were obtained. The program is the DFT code, a plane-wave PAW code, at 420 eV, with one mean-value k-point in each supercell. In every functional the cell is held at r²SCAN's lattice, and the host's sites and the distances between them are r²SCAN's. At each charge r²SCAN relaxed many starts in the small cell (sites, bonds made or broken, spins and random moves), and the best of those in the main cell. HSE06 then relaxed the best few at the charges that might be stable, with further starts where a carrier might settle on one atom. In the main cell the lowest states' energies add r²SCAN's change from that k-point to a 2×2×2 mesh. Charged cells have Kumagai and Oba's correction (Phys. Rev. B 89, 195205), by our own code, with the static permittivity. Band edges are the perfect crystal's in the same functional, a hybrid's from a coarse mesh plus r²SCAN's change to a fine one, and they aren't shifted to the measured gap. As a check of the size, r²SCAN's lowest structures were relaxed again in the large cell. There is no spin–orbit coupling, dispersion term or vibrational energy. Each run's spin is collinear and fixed. Open shells with no net spin were tried only on dangling bonds in a covalent crystal, or where some moments had turned over by themselves. Holes on separate anions were mostly tried only with parallel spins, so their net spin is undecided.", "known_error": "Against 60 measured levels of pairs, most of them in Si and none a deep one in an oxide, this method's HSE06 missed by 0.09 eV on average and by at most 0.42, so close levels or spins may be in the wrong order, and 14 of the 60 came out metastable or at or beyond a band's edge. Against 18 measured binding energies HSE06 missed by 0.21 eV on average and by at most 0.74, nearly always binding too strongly. Other functionals' values weren't checked against measurements. Levels in wide-gap oxides and nitrides are probably less sure, since they move with the share of exact exchange. The large cell moved about 95% of r²SCAN's levels and bindings by 0.09 eV or less, though it tends to move a layered host's further. Searching 61 defects again, with three times the random moves, found a lower state in HSE06 for 5 of them, by 0.2 to 0.5 eV, and at 7 of 183 stable charges.", "definitions": "The two parts are nearest neighbours of their kinds of site, and an interstitial lies beside its partner or on an atom beside it. A binding energy is the separate parts' energy less the pair's, so it's positive where they attract. At a fixed charge the parts share it in the cheapest way that their counted states allow, which may leave a hole (h⁺) or an electron (e⁻) to the crystal. At a given Fermi level each has its own stable charge, and electrons come and go at that level. A neutral defect is the lowest of its neutral state and its charged ones with their carriers given to the crystal, at the band's edge or self-trapped. Each charge has the lowest sites, shape and spin that were found for it, so a level may join states on unlike sites. Levels are thermodynamic. Stable charges, structures and unlabelled values are HSE06's. A level at or just beyond an edge is of a localised state, and may lie inside the real gap, above all where HSE06's is too narrow. Another functional's values are for the same charges, from its own valence band, and may lie outside its own gap. They're left out where no such state was obtained in it, or its lowest isn't counted. A state isn't counted if a carrier has over 30% of its weight spread on the far half of the atoms, so shallow, hydrogen-like levels are missing, and such a donor or acceptor shows as charged across the gap. Nor is one in which the host breaks down at an extreme charge, by joining its anions with more holes than the parts bring or by further atoms leaving their sites, though most that have a milder charge's shape do count, as do most pairs with v_O at +2. Such states weren't searched in full. A state's energy is its cell's less the perfect cell's, with its electrons exchanged at the valence band's top and no reservoir for its atoms. Its nearest atoms are in Å from its middle. An atom's moment is the spin in its share of the cell, which can be a neighbour's dangling bond's. A small v is a vacancy.", "notes_with_values_in_HSE06_unless_they_name_another_method": [], "band_gap_eV": {"HSE06": 1.35, "r2SCAN": 0.96}, "binding_energies": {"at_fixed_charge": [{"reaction": "S_As(+1) + Zn_Ga(-1) → S_As–Zn_Ga(0)", "binding_eV": {"HSE06": 0.58, "r2SCAN": 0.55, "r2SCAN_in_the_large_cell": 0.55}}], "by_fermi_level_in_HSE06": [{"fermi_level": "the valence band's top", "reaction": "S_As(+1) + Zn_Ga(-1) → S_As–Zn_Ga(0)", "binding_eV": {"HSE06": 0.58}}, {"fermi_level": "mid-gap", "reaction": "S_As(+1) + Zn_Ga(-1) → S_As–Zn_Ga(0)", "binding_eV": {"HSE06": 0.58}}, {"fermi_level": "the conduction band's bottom", "reaction": "S_As(+1) + Zn_Ga(-1) → S_As–Zn_Ga(0)", "binding_eV": {"HSE06": 0.58}}], "between_neutral_defects_in_HSE06": {"binding_eV": {"HSE06": 1.93}, "with_their_carriers_in_the_crystal": ["S_As(+1)", "Zn_Ga(-1)"]}, "further_apart_in_r2SCAN": {"charge": 0, "about": "Some pairings beyond nearest neighbours, on the nearest pair's kinds of site, each relaxed once at its spin, with no search. A negative energy means that it's bound more strongly.", "pairings": [{"sites_apart_Å": 4.7, "energy_above_the_nearest_pair_eV": {"r2SCAN": 0.32}}]}}, "stable_charges_in_HSE06": [0], "charge_transition_levels": [], "parts_alone": {"S_As": {"stable_charges_in_HSE06": [1], "charge_transition_levels": []}, "Zn_Ga": {"stable_charges_in_HSE06": [-1], "charge_transition_levels": []}}, "states": [{"method": "HSE06, with r²SCAN's change to the finer mesh in its energy", "charge": 0, "stable_for_fermi_levels_eV": [0.0, 1.35], "net_spin_μB": 0, "structure": "One S lies on a 4-fold site of As, with 3 Ga at 2.43 to 2.44 Å and 1 Zn at 2.50 Å. One Zn lies on a 4-fold site of Ga, with 3 As at 2.44 Å and 1 S at 2.50 Å. Those two atoms are 2.50 Å apart.", "energy_eV": {"HSE06": 4418.867}, "of_which_Kumagai_Oba_correction_eV": 0, "nearest_atoms": ["S 0.72 0.72 0.72", "Zn -0.72 -0.72 -0.72", "Ga 2.10 2.11 -0.73", "Ga 2.11 -0.73 2.11", "Ga -0.73 2.11 2.11", "As -2.13 -2.13 0.69", "As 0.69 -2.13 -2.13", "As -2.13 0.69 -2.13"]}], "search": {"charges_tried": [-2, -1, 0, 1, 2], "r2SCAN_relaxations_in_the_small_cell": 257, "r2SCAN_relaxations_in_the_main_cell": 11, "HSE06_relaxations": 1}, "host_crystal": {"lattice": "relaxed in r²SCAN", "primitive_cell_Å": ["2.8335 -2.8335 0.0000", "-2.8335 0.0000 -2.8333", "2.8335 2.8335 0.0000"], "atoms_Å": ["Ga 0.0000 0.0000 0.0000", "As 1.4167 -1.4167 -1.4167"], "static_permittivity_in_r2SCAN_xx_yy_zz": [13.6, 13.6, 13.6], "supercells": {"small": {"atoms": 64, "nearest_image_Å": 11.3}, "main": {"atoms": 216, "nearest_image_Å": 17.0, "matrix": [[3, 6, 3], [3, 0, 3], [3, 0, -3]], "k_point": [0.23, -0.23, -0.25]}, "large": {"atoms": 440, "nearest_image_Å": 23.7}}}, "run_times": ["search of many r²SCAN relaxations, four at a time, in the small cell, 9 runs (64 atoms): 637 to 3,018 s each on 16 vCPUs (AMD EPYC).", "r²SCAN relaxation, in the main cell: 72 s on 32 vCPUs (AMD EPYC).", "r²SCAN relaxation, in the main cell, 12 runs: 7 to 18 s each on one H100.", "HSE06 band edges, in the primitive cell (2 atoms): 15 s on 32 vCPUs (AMD EPYC).", "r²SCAN band edges, in the primitive cell, 2 runs (2 atoms): 6 to 25 s each on 32 vCPUs (AMD EPYC).", "HSE06 relaxation, in the main cell, 2 runs: 16 to 19 s each on one H100.", "r²SCAN single point, in the main cell on 2×2×2 k-points: 273 s on 32 vCPUs (AMD EPYC).", "r²SCAN single point, in the main cell on 2×2×2 k-points, 6 runs: 11 to 12 s each on one H100.", "r²SCAN single point, in the main cell: 5 s on one H100.", "r²SCAN relaxation, in the large cell, 2 runs: 14 to 18 s each on one H100."]}